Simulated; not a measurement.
{"formula": "Rb2U3TaO12", "space_group": "C2/m", "property": "relaxed structure and formation energy", "method": {"name": "r²SCAN+U (U = 1 eV on uranium)", "program": "dft", "known_error": "On oxides and halides of Ce and uranium in our tests, it missed measured formation enthalpies by 0.04 eV per atom on average."}, "notes": ["A learned potential took the relaxation's first steps, and DFT finished it. No distortion of lower symmetry was looked for, except any that an order of spins or orbitals brings, so the crystal may be unstable against one.", "The values with spin–orbit coupling rest on a further run, with no atom moved and the spins started along c. All the others leave it out.", "The hull is built from a list of measured and predicted phases of these elements, in the same method. Most of those were relaxed by a learned potential and then loosely by DFT, which in a few left the potential's cell as it was.", "The energies of the metals with a U, and of O₂, F₂ and Cl₂, each have a shift that is fitted to measured formation enthalpies.", "A label such as U1 counts that element's sites, in the structure's order.", "The formation energy is relative to bcc Rb, uranium's fitted energy, bcc Ta and O₂'s fitted energy.", "Our list of phases has no other structure of this formula, so none was compared.", "The moments on uranium are the spins alone, without the orbital moment, which opposes the spin and is usually as large or larger. The real moments on uranium, and their order, may be quite different, or they may vanish.", "Uranium has no stable isotope, so this crystal is radioactive.", "Its gap is called direct or indirect in the zone of the magnetic cell, which is twice as large as the crystal's primitive cell and folds its bands.", "The formation energy isn't corrected for spin–orbit coupling.", "In our tests on UO₂, CeO₂ and CeF₃, the gap in r²SCAN+U was about 1 to 3 eV too narrow (against the measured gaps in Chen and Kaltsoyannis, J. Phys. Chem. C 126, 11426, 2022; Lukens et al., Chemical Science, 2023; and Itoh et al., Journal of Luminescence, 2009).", "With spin–orbit coupling a gap in r²SCAN+U is usually too narrow, so it needn't be nearer the real one than the gap without.", "r²SCAN+U can choose the wrong magnetic order, or give one to a crystal that really has none.", "With a U, an order of the f orbitals can distort a crystal far more than it really does."], "caution": "Some of these results are doubtful; see the notes after them.", "values": {"formation_energy_eV_per_atom": -3.105, "energy_above_hull_meV_per_atom": 44, "band_gap_eV": 1.44, "gap_is_direct": true, "least_direct_gap_eV": 1.44, "density_g_per_cm3": 6.29, "volume_Å3_per_atom": 18.45, "magnetic_order": "antiferromagnetic", "kind_of_order_is_decided_in_this_method": false, "net_moment_μB_per_formula_unit": 0.0, "band_gap_with_spin_orbit_eV": 1.09, "dimensions_of_bonding": 3, "is_polar": false, "nearest_neighbours_Å": {"Ta–O": 1.98, "U–O": 2.06, "Rb–O": 3.07}, "neighbours": {"Rb": "11 O (3 at 3.07 to 3.17 and 8 at 3.58 to 3.77 Å) [3 more O at 4.03 to 4.11 Å]", "U1": "6 O (2 at 2.08 and 4 at 2.18 Å) [UO₆ octahedron]", "U2": "6 O (4 at 2.06 and 2 at 2.11 Å) [UO₆ octahedron]", "Ta": "6 O at 1.98 Å [TaO₆ octahedron]", "O1": "1 Ta at 1.98 Å, 1 U at 2.08 Å and 1 Rb at 3.07 Å", "O2": "2 U at 2.11 Å (140° apart) and 1 Rb at 3.61 Å", "O3": "1 Ta at 1.98 Å, 1 U at 2.06 Å and 2 Rb at 3.58 and 3.70 Å", "O4": "2 U at 2.06 and 2.18 Å (136° apart) and 2 Rb at 3.17 and 3.71 Å"}, "shortest_distances_of_other_pairs_Å": {"U–Ta": 3.81, "U–U": 3.93}, "lowest_mixture_of_other_formulas": [{"formula": "Rb2U2O7", "space_group": "Imma", "share_of_atoms": 0.611, "formation_energy_eV_per_atom": -3.013, "structure_is_by_analogy": true}, {"formula": "UTaO5", "space_group": "C2/c", "share_of_atoms": 0.389, "formation_energy_eV_per_atom": -3.363, "structure_is_from": "Alexandria"}], "energy_above_that_mixture_meV_per_atom": 44}, "structure": {"cell": {"a": 13.18, "b": 7.933, "c": 7.624, "beta": 123.57}, "sites": [["Rb", "4i", 0.3426, 0, 0.061], ["U", "2a", 0, 0, 0], ["U", "4f", 0.25, 0.25, 0.5], ["Ta", "2c", 0, 0, 0.5], ["O", "4i", 0.0632, 0, 0.803], ["O", "4i", 0.3162, 0, 0.5635], ["O", "8j", 0.1208, 0.1774, 0.558], ["O", "8j", 0.1335, 0.1965, 0.1849]], "relaxed_in": "r²SCAN+U (U = 1 eV on uranium)", "before_relaxation": {"source": "a calculated one from the Alexandria database", "space_group": "R-3m", "cell": {"a": 7.899, "c": 18.643}, "sites": [["Rb", "6c", 0, 0, 0.372], ["U", "9d", 0.5, 0, 0.5], ["Ta", "3a", 0, 0, 0], ["O", "18h", 0.1206, 0.8794, 0.9396], ["O", "18h", 0.1281, 0.8719, 0.1925]]}}, "notes_on_the_results": {"notes": ["The crystal's relaxation began in space group R-3m with 18 atoms in the primitive cell, and didn't keep that symmetry.", "Through its 6 O, each U shares corners with 4 U (U–O–U 136 to 140°) and 2 Ta. Through its 6 O, Ta shares corners with 6 U. That count leaves out Rb.", "The Rb₂U₂O₇ in the mixture lies 8 meV per atom below a measured form, which is in space group P2_1/c (COD 1529012).", "The magnetic order is undecided, since the lowest states are too close to rank with confidence. The spins lie 7.6 Å or more apart and hardly couple, so they would be paramagnetic at all but the lowest temperatures.", "Occupations of the f shells' natural orbitals, out of 1 for each spin, with U = 1 eV on uranium: U1, majority 0.99, 0.27, 0.20 × 2, 0.09, 0.08, 0.06 and minority 0.21, 0.15 × 2, 0.08 × 2, 0.06, 0.00; U2, 0.30, 0.28, 0.25, 0.14, 0.13 × 2, 0.00 in both spins. These 5f orbitals are found without spin–orbit coupling, which would mix them, so the real states are combinations of them.", "The electrons with a U may settle in several states, and this is the lowest that a search found in this cell. The orbitals with a U have less symmetry than the starting structure, and the atoms were free to follow.", "Its band edges weren't searched for again with spin–orbit coupling, so its gap with that may be too wide."]}, "run_times": {"relaxation_and_ground_state": ["The learned potential PET-OMat, first guess at the structure, which DFT may not use (18 atoms): 8 s on 4 vCPUs (AMD EPYC).", "r²SCAN+U single point, 9 runs (18 atoms): from 39 s (3×3×3 k-mesh, spin-polarised) to 80 s (36 k-points, spin-polarised, light settings) on 4 vCPUs (Intel Xeon), summing to 9.9 min.", "r²SCAN+U single point, 11 runs (spin-polarised): from 27 s (18 atoms, 3×3×3 k-mesh) to 97 s (36 atoms, 64 k-points) on 16 vCPUs (Intel Xeon), summing to 11 min.", "r²SCAN+U search for the lowest filling of the orbitals, 3 runs (spin-polarised, light settings): from 54 s (36 atoms, 4 k-points) to 7.8 min (18 atoms, 2×2×2 k-mesh) on 4 vCPUs (Intel Xeon), summing to 15 min.", "r²SCAN+U relaxation, 3 runs (18 atoms, spin-polarised): from 3.2 min (4×4×4 k-mesh, 15 steps) to 10 min (60 k-points, 18 steps) on 16 vCPUs, summing to 17 min.", "r²SCAN+U single point with band energies, 3 runs (36 atoms, spin-polarised): from 64 s (15 k-points, bands at 11 k-points) to 3.2 min (64 k-points, bands at 49 k-points) on 16 vCPUs, summing to 5.6 min.", "r²SCAN+U+SOC single point with band energies (36 atoms, 15 k-points, bands at 11 k-points): 11 min on 16 vCPUs (Intel Xeon).", "Together these used 13 vCPU-hours."]}}